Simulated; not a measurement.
{"formula": "Bi12GaO20", "space_group": "I23", "property": "orbital make-up of the electronic states", "method": {"name": "r²SCAN, with Löwdin's projections of the states", "program": "our DFT code", "known_error": "In our tests on 61 crystals, our DFT code and VASP agreed within 0.05 eV on a centre and 1 point on a share nine times in ten, but another choice of orbitals often changes a share by 10 to 60% of itself, and typically moves a centre by 0.1 eV, or by 0.3 for an early metal's d and 0.7 for a metal's p."}, "notes": ["Our DFT code projects the states on free atoms' orbitals, made orthogonal by Löwdin's method, and our own script averages over energy, so counts and shares are approximate.", "A shell's centre is the mean energy of the middle 80% of its filled states, over all its element's atoms, and its marks are the means around their 10% and 90% points. Its count includes its share of the bonds, so a formally empty shell has one too.", "What a shell has below the lowest energy that is counted, as in the 2s bands of N, O and F, is left out, so its count can be short.", "Energies are from the Fermi level, and states are counted down to −12 eV, or −17 for Bi 6s and Ga 4s. A shell may have gaps between its marks, so its centre is a mean and needn't be a level. Weight in a distant band can pull a mark far out, and the centre too.", "Densities of states are of both spins, and are converged to about 5%, except beside narrow peaks and in dips. Those at the Fermi level are averaged over about 0.1 eV, so beside a steep edge they take in its tail.", "The rest of the states lies in shells that aren't named, such as most elements' outer s, or in no orbital, as between the atoms.", "These states are calculated without spin–orbit coupling, which would split Bi 6p."], "caution": "The crystal's structure or ground state is in some doubt; see the notes after the results.", "values": {"filled_shells": {"Bi 6s": {"electrons_per_atom": 1.7, "centre_eV": -8.05, "lower_mark_eV": -9.9, "upper_mark_eV": -0.8}, "Bi 6p": {"electrons_per_atom": 1.4, "centre_eV": -3.29, "lower_mark_eV": -5.0, "upper_mark_eV": -1.1}, "Ga 4s": {"electrons_per_atom": 0.5, "centre_eV": -5.05, "lower_mark_eV": -5.3, "upper_mark_eV": -4.2}, "Ga 4p": {"electrons_per_atom": 0.8, "centre_eV": -3.12, "lower_mark_eV": -5.9, "upper_mark_eV": -1.1}, "O 2p": {"electrons_per_atom": 5.0, "centre_eV": -2.24, "lower_mark_eV": -5.3, "upper_mark_eV": -0.5}}, "states_at_the_fermi_level_per_eV_per_atom": 0.38, "mean_states_per_eV_per_atom_in_ranges_from_the_fermi_level": {"−1.5 to 0 eV": 0.82, "−0.3 to 0 eV": 0.8, "0 to 0.3 eV": 0.11, "0 to 1.5 eV": 0.021}, "shares_at_the_fermi_level_percent": {"O 2p": 76, "Bi 6s": 16, "Bi 6p": 6, "the rest": 2}, "states_at_the_fermi_level_per_eV_per_atom_of_its_element": {"Bi 6s": 0.16, "Bi 6p": 0.062, "Ga 4s": 0.0, "Ga 4p": 0.021, "O 2p": 0.48}}, "structure": {"cell": {"a": 10.127}, "sites": [["Bi", "24f", 0.0109, 0.1747, 0.3162], ["Ga", "2a", 0, 0, 0], ["O", "8c", 0.1902, 0.1902, 0.1902], ["O", "8c", 0.3936, 0.3936, 0.3936], ["O", "24f", 0.0151, 0.3663, 0.7505]], "relaxed_in": "r²SCAN", "starting_structure": "a calculated one from the Open Quantum Materials Database"}, "ground_state": {"method": "r²SCAN", "program": "our DFT code", "energy_above_hull_meV_per_atom": 23, "magnetic_order": "none"}, "notes_on_the_results": {"notes": ["Within 1.5 eV of the Fermi level the density of states, per eV and atom and averaged over about 0.1 eV, is highest (1.47) at −1.35 eV. It stays above half of that from −1.98 to −1.12 eV, which reaches beyond those 1.5 eV. Within 1.5 eV of the Fermi level it is lowest (0.000) at the upper end of that range.", "The remaining notes are on the crystal's structure and ground state.", "The ground state's Fermi level lies about 0.1 eV below a gap of about 2.8 eV, with 1 hole between them for every 33 atoms. A functional without exact exchange, or a high symmetry, can spread out a carrier that the real crystal traps."]}, "run_times": {"this_property": ["Our DFT code, r²SCAN single point with density of states (33 atoms, 5×5×5 k-mesh, 9×9×9 k-mesh for the density of states): 89 s on 16 vCPUs (AMD EPYC)."]}}